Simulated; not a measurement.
{"formula": "ZnBeS2", "space_group": "P-4m2", "property": "refractive index and optical absorption", "method": {"name": "r²SCAN by independent particles, moved to HSE06's gap, without excitons, local fields, phonons or spin–orbit coupling", "program": "dft", "known_error": "In our tests on 54 crystals with direct gaps over 1.2 eV, it missed the refractive index measured below the gap by 3% on average, while Abbe numbers were about a quarter too high, and absorption near the edge was often only half the measured."}, "notes": ["The remaining notes are on the crystal's structure and ground state.", "The gap in r²SCAN is typically 20 to 30% too narrow, by our tests."], "values": {"refractive_index_at_long_wavelengths": 2.27, "electronic_permittivity": 5.14, "refractive_index_at_589_nm": 2.34, "refractive_index_at_589_nm_by_polarisation": {"across c": 2.33, "along c": 2.36}, "birefringence_at_long_wavelengths": 0.027, "birefringence_at_589_nm": 0.03, "abbe_number": 26, "onset_of_direct_absorption_at_1_per_μm_eV": 4.58, "onset_above_band_gap_eV": 0.46, "onset_of_direct_absorption_at_10_per_μm_eV": 5.35, "direct_absorption_at_589_nm_per_μm": 0, "efficiency_of_an_ideal_solar_cell_0.5_μm_thick_by_direct_absorption_percent": 0.0}, "structure": {"cell": {"a": 3.608, "c": 5.189}, "sites": [["Zn", "1a", 0, 0, 0], ["Be", "1c", 0.5, 0.5, 0.5], ["S", "2g", 0, 0.5, 0.2772]], "relaxed_in": "r²SCAN", "starting_structure": "a calculated one from the Open Quantum Materials Database"}, "ground_state": {"method": "r²SCAN", "program": "dft", "energy_above_hull_meV_per_atom": 32, "magnetic_order": "none"}, "notes_on_the_results": {"notes": ["Every transition is moved up by 0.55 eV, which makes the least direct gap 4.19 eV, as in HSE06. The band gap in HSE06 is 4.11 eV, and without phonons nothing is absorbed between the two.", "The transition across r²SCAN's least direct gap, at Γ, is forbidden or nearly so: its Kane energy 2|p|²/m is under 0.01 eV. The first transition at that point whose mean Kane energy is 1 eV or more lies 0.35 eV higher.", "Direct absorption that is under 1 per μm, but can still matter in a thick piece, begins at the least direct gap of 4.19 eV.", "Some polarisation reaches 1 per μm at 4.56 eV, and at 4.88 eV all of them do, a spread of 0.33 eV. By axis, it is first reached at 4.56 eV across c and 4.88 eV along c.", "Up to 11 eV, the mean ε₂, smoothed by 0.1 eV, has peaks of 15 at 7.4 eV and 11 at 8.4 eV.", "The onsets share the error of HSE06's gap. In our tests on crystals other than halides to which it gave 4 to 6 eV, HSE06 missed 14 measured band gaps by 0.4 eV on average, nearly always too narrow, and 28 edges of absorption by as much, either way."]}, "run_times": {"this_property": ["HSE06 single point with band energies (4 atoms, 72 k-points, bands at 2 k-points): 7 s on 16 vCPUs (Intel Xeon).", "r²SCAN single point with independent-particle optics (4 atoms, 256 k-points, 28 bands, k·p interpolation between the k-points): 26 s on 4 vCPUs (Intel Xeon).", "r²SCAN single point with independent-particle optics (4 atoms, 256 k-points, 1 k-point for the optics, 9 empty bands): 11 s on 4 vCPUs (Intel Xeon).", "Together these used 4.3 vCPU-minutes."]}}